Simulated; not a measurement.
{"formula": "HgAlTeBr", "space_group": "P3m1", "property": "spin–orbit splittings at the band edges", "method": {"name": "r²SCAN with spin–orbit coupling", "program": "dft", "known_error": "In our tests on 11 semiconductors with no atom heavier than tellurium, r²SCAN's split-off energies were typically 5% under the measured ones (in Carrier and Wei, arXiv:cond-mat/0403409), while its gaps are usually too narrow, and its spin splittings have had only one test against measurement (Sakano et al., arXiv:1205.3005)."}, "notes": ["The bands, and so the gap, were made self-consistent with spin–orbit coupling, with no atom moved.", "Coordinates of k are in the reciprocal axes of the conventional cell.", "The remaining notes are on the crystal's structure and ground state.", "The gap in r²SCAN+rVV10 is typically 20 to 30% too narrow, by our tests."], "values": {"r²SCAN_gap_without_the_coupling_eV": 2.53, "r²SCAN_gap_with_the_coupling_eV": 2.5, "valence_top_at": "H", "conduction_bottom_at": "near k = (0, 0.45, 0.11)", "valence_spin_splitting_meV": 19, "conduction_spin_splitting_meV": 60, "conduction_spin_splitting_coefficient_α_eV_Å": 0.5}, "structure": {"cell": {"a": 4.054, "c": 9.427}, "sites": [["Hg", "1a", 0, 0, 0], ["Al", "1b", "1/3", "2/3", 0.4596], ["Te", "1c", "2/3", "1/3", 0.3284], ["Br", "1b", "1/3", "2/3", 0.6984]], "relaxed_in": "r²SCAN+rVV10", "starting_structure": "a calculated one from the Alexandria database"}, "ground_state": {"method": "r²SCAN+rVV10", "program": "dft", "energy_above_hull_meV_per_atom": 84, "magnetic_order": "none"}, "notes_on_the_results": {"notes": ["Without the coupling, neither edge is a threefold level that lies clear of the other bands, so no split-off energy is given.", "Spins at the valence edge: the band's two branches lie 19 meV apart, with their spins along [0 0 1]. The edge is a valley away from the k-points at which time reversal makes them meet, so it has no linear coefficient. Of such points the band comes nearest to the edge at M, 159 meV lower, near which its branches part by 2αk, with α of 0.14 eV Å along [1 0 0], 0.05 roughly along [2 3 1], and next to nothing at right angles to both.", "Spins at the conduction edge: the band's two branches lie 60 meV apart. The edge lies 0.115 Å⁻¹ from M, where time reversal makes them meet, and 13 meV lower than the band there. Near M they part by 2αk, with a linear coefficient α of 0.50 eV Å along [1 0 0], 0.24 roughly along [1 3 −1], and next to nothing at right angles to both. The edge's offset is partly in a direction with less splitting, and parts the levels only as 0.056 Å⁻¹ would at the largest α. The spins circle round the point at right angles to k, in Rashba's pattern. Their component along any one axis makes up at most 80% of their squared length, with each direction of k weighted by its splitting squared. The points that are equivalent to it, or nearly, have other axes, and over them all the share is 51%. Rashba's pattern makes up 88% of the spins' squared length, with the same weights.", "The remaining notes are on the crystal's structure and ground state.", "The crystal's relaxation began in space group Cm with 4 atoms in the primitive cell, and ended within 0.03 Å of the higher symmetry of space group P3m1."]}, "run_times": {"this_property": ["r²SCAN single point, 2 runs (4 atoms): 13 s (72 k-points) and 24 s (288 k-points) on 4 vCPUs (Intel Xeon).", "r²SCAN single point with band energies, 2 runs (4 atoms, 72 k-points): 20 s (bands at 58 k-points) and 23 s (bands at 126 k-points) on 4 vCPUs (Intel Xeon).", "r²SCAN+SOC single point with band energies (4 atoms, 72 k-points, with a search for the band edges over many further k-points): 12 s on 16 vCPUs (AMD EPYC).", "Together these used 8.5 vCPU-minutes."]}}